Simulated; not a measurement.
{"formula": "YIn5I8", "space_group": "C2", "property": "electric field gradients and quadrupole couplings", "method": {"name": "r²SCAN+rVV10", "program": "dft", "known_error": "In our tests on 74 crystals, 83 quadrupole couplings of various elements lay typically 10% from the measured ones, and within 25% four times in five, though small ones can be far off."}, "notes": ["The gradients are for atoms at rest. Vzz is the tensor's principal value of largest size. A coupling is the size of eQVzz/h, for the isotope's tabulated quadrupole moment Q (Stone, IAEA, INDC(NDS)-0833, 2021). A site's number counts its element's sites in the structure's order.", "Spin–orbit coupling is left out, which can move the gradients at and beside In and I. In our tests it moved some heavy elements' by next to nothing, and Bi's in Bi₂Se₃ by over half.", "The remaining notes are on the crystal's structure and ground state.", "The gap of a halide in r²SCAN+rVV10 is typically 25 to 35% too narrow, by our tests."], "caution": "Some of these results are doubtful; see the notes after them.", "values": {"sites": {"Y": {"Vzz_1e21_V_per_m2": 4.25, "asymmetry": 0.68}, "In1": {"Vzz_1e21_V_per_m2": 5.85, "asymmetry": 0.61, "isotope": "115In", "quadrupole_coupling_size_MHz": 109, "highest_NQR_line_MHz": 17.6}, "In2": {"Vzz_1e21_V_per_m2": -5.41, "asymmetry": 0.2, "isotope": "115In", "quadrupole_coupling_size_MHz": 101, "highest_NQR_line_MHz": 16.8}, "In3": {"Vzz_1e21_V_per_m2": 2.91, "asymmetry": 0.5, "isotope": "115In", "quadrupole_coupling_size_MHz": 54.3, "highest_NQR_line_MHz": 8.87}, "I1": {"Vzz_1e21_V_per_m2": -13.2, "asymmetry": 0.86, "Vzz_axis": "at 85° to its shortest bond (to Y)", "isotope": "127I", "quadrupole_coupling_size_MHz": 220, "highest_NQR_line_MHz": 59.5}, "I2": {"Vzz_1e21_V_per_m2": -5.82, "asymmetry": 0.57, "Vzz_axis": "towards a neighbouring In", "isotope": "127I", "quadrupole_coupling_size_MHz": 96.8, "highest_NQR_line_MHz": 27.5}, "I3": {"Vzz_1e21_V_per_m2": -12.1, "asymmetry": 0.98, "isotope": "127I", "quadrupole_coupling_size_MHz": 201, "highest_NQR_line_MHz": 53.3}, "I4": {"Vzz_1e21_V_per_m2": 9.17, "asymmetry": 0.41, "Vzz_axis": "towards a neighbouring Y", "isotope": "127I", "quadrupole_coupling_size_MHz": 153, "highest_NQR_line_MHz": 44.4}}}, "structure": {"cell": {"a": 14.116, "b": 10.767, "c": 10.205, "beta": 135.11}, "sites": [["Y", "2a", 0, 0, 0], ["In", "2b", 0, 0.6468, 0.5], ["In", "4c", 0.2355, 0.5543, 0.1309], ["In", "4c", 0.1507, 0.2917, 0.4079], ["I", "4c", 0.0597, -0.052, 0.3451], ["I", "4c", 0.0703, 0.5812, 0.2571], ["I", "4c", 0.1775, 0.2235, 0.098], ["I", "4c", 0.2695, 0.8717, 0.2091]], "relaxed_in": "r²SCAN+rVV10", "starting_structure": "a calculated one from the Alexandria database"}, "ground_state": {"method": "r²SCAN+rVV10", "program": "dft", "energy_above_hull_meV_per_atom": 52, "magnetic_order": "none"}, "notes_on_the_results": {"notes": ["By Löwdin's projections, I1's p orbital along the axis of Vzz holds 1.82 electrons, and the two across it 1.72 each on average; I3's p orbital along the axis of Vzz holds 1.79 electrons, and the two across it 1.73 each on average; I4's p orbital along the axis of Vzz holds 1.72 electrons, and the two across it 1.77 each on average. These counts move charge from anions to cations, so they compare only between sites with like neighbours, and to about 0.03 electron. In our tests an imbalance of under 0.2 electron followed the gradient poorly.", "Where the asymmetry is near 1, Vzz's sign and axis say little.", "The remaining notes are on the crystal's structure and ground state.", "The crystal's relaxation moved far from the starting structure."]}, "run_times": {"this_property": ["r²SCAN+rVV10 single point with electric field gradients (14 atoms, 72 k-points): 27 s on 16 vCPUs (Intel Xeon).", "r²SCAN+rVV10 single point (14 atoms, 72 k-points): 25 s on 16 vCPUs (AMD EPYC).", "Together these used 14 vCPU-minutes."]}}